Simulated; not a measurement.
{"material": "Ge/Si₀.₅₆₂₅Ge₀.₄₃₇₅ on Si₀.₅₆₂₅Ge₀.₄₃₇₅(001)", "family": "junctions of silicon, germanium and tin", "design": {"substrate": "Si0.5625Ge0.4375", "face": "001", "first": "Ge", "second": "Si0.5625Ge0.4375"}, "junction": "Ge/Si₀.₅₆₂₅Ge₀.₄₃₇₅ on Si₀.₅₆₂₅Ge₀.₄₃₇₅(001)", "substrate": "Si0.5625Ge0.4375", "face": "001", "method": "VASP. Each layer is strained to the substrate's lattice and relaxed in r²SCAN+rVV10. Its band edges are HSE06's, plus the shift that spin–orbit coupling gives the valence edge in r²SCAN. A superlattice of the two, relaxed in r²SCAN, lines them up. An alloy's conduction edge is the centre of its lowest unfolded valley. Its valence edge comes from the centre of its cell's three top levels, split again by the standard three-band formula, with its parents' calculated splitting under this strain and the cell's own strength of spin–orbit coupling.", "check_against_measurements": {"summary": "Against 19 measured junctions on (001), the barrier for holes missed by 0.10 eV on average, which passed narrowly. Most were measured by only one laboratory each, 17 have pure silicon as one side, and only three differ in tin, by up to 10%. The four barriers for electrons all join silicon to alloys with at most 35% germanium, so those in germanium-rich or tin alloys are unchecked, as are junctions of germanium with its tin alloys, the (110) face and the gaps.", "properties": {"barrier for holes": {"bar": "met", "least_change_taken_as_resolved": "0.2 eV"}, "barrier for electrons": {"bar": "missed, with only four measured junctions against the six needed, though those were 0.05 eV off on average", "least_change_taken_as_resolved": "0.2 eV"}}}, "limits": "The atoms are at rest and the interfaces abrupt. Each layer is taken as coherent and uniform, whether or not it could be grown so. This method's gaps are mostly too small, by up to about 0.3 eV in cubic III–V compounds, 0.5 in cubic II–VI ones and 0.9 in ZnO, so it can close a narrow gap that is really open. Against the centre of the top levels in cells of 256 atoms, in r²SCAN without spin–orbit coupling, an alloy's valence edge was mostly within 0.04 eV, but up to 0.12 too low in alloys of very unlike anions, whose highest, partly localised level lay up to 0.18 above it. The small cell also mixes the valleys, so the conduction edge can lie 0.3 eV above the cell's lowest level, and is then uncertain by about 0.1.", "definition": "A barrier is the step in energy that a carrier meets in passing from the first layer into the second, as the mean of the superlattice's two interfaces. For electrons it is the second layer's conduction edge less the first's, and for holes the first layer's valence edge less the second's.", "barriers_eV": {"HSE06": {"electrons": -0.281, "holes": 0.547}, "HSE06 with spin–orbit coupling": {"electrons": -0.281, "holes": 0.59}}, "alignment_as_calculated": "of type II, with electrons in the second layer and holes in the first, whose edges lie 0.39 eV apart", "first_layer": {"material": "Ge", "cell": "four atoms", "unstrained_a_by_Vegards_law_A": 5.65, "mean_strain_in_plane_percent": -2.18, "strain_along_growth_axis_percent": 1.63, "mean_tensile_stress_in_plane_GPa": -3.4, "mean_bond_lengths_A": {"Ge–Ge": 2.425}, "band_gap_eV": {"HSE06": 0.769, "HSE06 with spin–orbit coupling": 0.672}, "HSE06_valleys_above_conduction_edge_eV": {"L": [0.0, 0.0, 0.0, 0.0], "Δ": [0.01, 0.01, 0.38], "X": [0.22, 0.22, 0.56], "Γ": [0.29]}, "r2SCAN_splitting_of_top_two_valence_bands_eV": 0.131, "structure_before_relaxing": {"cell_A": [[3.908, 0.0, 0.0], [0.0, 3.908, 0.0], [0.0, 0.0, 5.768]], "symbols": ["Ge", "Ge", "Ge", "Ge"], "positions_A": [[0.0, 0.0, 0.721], [1.954, 0.0, 2.163], [1.954, 1.954, 3.605], [0.0, 1.954, 5.047]]}, "structure_after_relaxing": {"cell_A": [[3.908, 0.0, 0.0], [0.0, 3.908, 0.0], [0.0, 0.0, 5.742]], "symbols": ["Ge", "Ge", "Ge", "Ge"], "positions_A": [[0.0, -0.0, 0.718], [1.954, -0.0, 2.153], [1.954, 1.954, 3.589], [-0.0, 1.954, 5.024]]}}, "second_layer": {"material": "Si0.5625Ge0.4375", "cell": "one special quasirandom structure of 32 atoms", "unstrained_a_by_Vegards_law_A": 5.527, "mean_strain_in_plane_percent": 0.0, "strain_along_growth_axis_percent": -0.24, "mean_tensile_stress_in_plane_GPa": 0.2, "mean_bond_lengths_A": {"Ge–Ge": 2.436, "Si–Ge": 2.396, "Si–Si": 2.358}, "band_gap_eV": {"HSE06": 1.036, "HSE06 with spin–orbit coupling": 0.981}, "HSE06_valleys_above_conduction_edge_eV": {"Δ": [0.05, 0.05, 0.0], "X": [0.16, 0.17, 0.13], "L": [0.54, 0.54, 0.55, 0.53], "Γ": [1.67]}, "splitting_of_top_two_valence_bands_from_its_parents_under_this_strain_eV": 0.0, "small_cells_own_highest_level_above_the_valence_edge_eV": 0.009, "structure_before_relaxing": {"cell_A": [[7.816, 0.0, 0.0], [0.0, 7.816, 0.0], [0.0, 0.0, 11.054]], "symbols": ["Si", "Si", "Ge", "Si", "Si", "Si", "Ge", "Si", "Ge", "Si", "Si", "Si", "Ge", "Ge", "Si", "Ge", "Si", "Si", "Si", "Si", "Si", "Ge", "Si", "Ge", "Ge", "Ge", "Si", "Ge", "Ge", "Ge", "Si", "Ge"], "positions_A": [[0.0, 0.0, 0.691], [1.954, 0.0, 2.073], [1.954, 1.954, 3.454], [0.0, 1.954, 4.836], [0.0, 0.0, 6.218], [1.954, 0.0, 7.6], [1.954, 1.954, 8.981], [0.0, 1.954, 10.363], [0.0, 3.908, 0.691], [1.954, 3.908, 2.073], [1.954, 5.862, 3.454], [0.0, 5.862, 4.836], [0.0, 3.908, 6.218], [1.954, 3.908, 7.6], [1.954, 5.862, 8.981], [0.0, 5.862, 10.363], [3.908, 0.0, 0.691], [5.862, 0.0, 2.073], [5.862, 1.954, 3.454], [3.908, 1.954, 4.836], [3.908, 0.0, 6.218], [5.862, 0.0, 7.6], [5.862, 1.954, 8.981], [3.908, 1.954, 10.363], [3.908, 3.908, 0.691], [5.862, 3.908, 2.073], [5.862, 5.862, 3.454], [3.908, 5.862, 4.836], [3.908, 3.908, 6.218], [5.862, 3.908, 7.6], [5.862, 5.862, 8.981], [3.908, 5.862, 10.363]]}, "structure_after_relaxing": {"cell_A": [[7.816, 0.0, 0.0], [0.0, 7.816, 0.0], [0.0, 0.0, 11.027]], "symbols": ["Si", "Si", "Ge", "Si", "Si", "Si", "Ge", "Si", "Ge", "Si", "Si", "Si", "Ge", "Ge", "Si", "Ge", "Si", "Si", "Si", "Si", "Si", "Ge", "Si", "Ge", "Ge", "Ge", "Si", "Ge", "Ge", "Ge", "Si", "Ge"], "positions_A": [[-0.007, 0.02, 0.715], [1.946, -0.017, 2.046], [1.954, 1.939, 3.445], [-0.016, 1.918, 4.819], [0.021, -0.006, 6.176], [1.948, -0.017, 7.537], [1.924, 1.909, 8.961], [-0.018, 1.917, 10.356], [0.021, 3.887, 0.688], [1.945, 3.925, 2.097], [1.925, 5.877, 3.418], [0.003, 5.9, 4.792], [-0.008, 3.916, 6.149], [1.946, 3.927, 7.591], [1.954, 5.906, 8.932], [0.003, 5.901, 10.325], [3.914, -0.008, 0.741], [5.869, 0.002, 2.074], [5.863, 1.909, 3.474], [3.925, 1.917, 4.82], [3.888, 0.02, 6.202], [5.87, 0.003, 7.563], [5.89, 1.937, 8.987], [3.927, 1.917, 10.358], [3.887, 3.918, 0.717], [5.871, 3.905, 2.13], [5.89, 5.906, 3.447], [3.905, 5.9, 4.792], [3.917, 3.885, 6.177], [5.871, 3.904, 7.621], [5.863, 5.879, 8.958], [3.905, 5.902, 10.326]]}}, "superlattice_before_relaxing": {"cell_A": [[7.816, 0.0, 0.0], [0.0, 7.816, 0.0], [0.0, 0.0, 33.767]], "symbols": ["Ge", "Ge", "Ge", "Ge", "Ge", "Ge", "Ge", "Ge", "Ge", "Ge", "Ge", "Ge", "Ge", "Ge", "Ge", "Ge", "Ge", "Ge", "Ge", "Ge", "Ge", "Ge", "Ge", "Ge", "Ge", "Ge", "Ge", "Ge", "Ge", "Ge", "Ge", "Ge", "Ge", "Ge", "Ge", "Ge", "Ge", "Ge", "Ge", "Ge", "Ge", "Ge", "Ge", "Ge", "Ge", "Ge", "Ge", "Ge", "Si", "Si", "Ge", "Si", "Si", "Si", "Ge", "Si", "Ge", "Si", "Si", "Si", "Ge", "Ge", "Si", "Ge", "Si", "Si", "Si", "Si", "Si", "Ge", "Si", "Ge", "Ge", "Ge", "Si", "Ge", "Ge", "Ge", "Si", "Ge", "Si", "Si", "Ge", "Si", "Ge", "Si", "Si", "Si", "Si", "Si", "Si", "Si", "Ge", "Ge", "Si", "Ge"], "positions_A": [[0.0, 0.0, 0.718], [1.954, 0.0, 2.153], [1.954, 1.954, 3.589], [0.0, 1.954, 5.024], [0.0, 0.0, 6.46], [1.954, 0.0, 7.896], [1.954, 1.954, 9.331], [0.0, 1.954, 10.767], [0.0, 0.0, 12.202], [1.954, 0.0, 13.638], [1.954, 1.954, 15.073], [0.0, 1.954, 16.509], [0.0, 3.908, 0.718], [1.954, 3.908, 2.153], [1.954, 5.862, 3.589], [0.0, 5.862, 5.024], [0.0, 3.908, 6.46], [1.954, 3.908, 7.896], [1.954, 5.862, 9.331], [0.0, 5.862, 10.767], [0.0, 3.908, 12.202], [1.954, 3.908, 13.638], [1.954, 5.862, 15.073], [0.0, 5.862, 16.509], [3.908, 0.0, 0.718], [5.862, 0.0, 2.153], [5.862, 1.954, 3.589], [3.908, 1.954, 5.024], [3.908, 0.0, 6.46], [5.862, 0.0, 7.896], [5.862, 1.954, 9.331], [3.908, 1.954, 10.767], [3.908, 0.0, 12.202], [5.862, 0.0, 13.638], [5.862, 1.954, 15.073], [3.908, 1.954, 16.509], [3.908, 3.908, 0.718], [5.862, 3.908, 2.153], [5.862, 5.862, 3.589], [3.908, 5.862, 5.024], [3.908, 3.908, 6.46], [5.862, 3.908, 7.896], [5.862, 5.862, 9.331], [3.908, 5.862, 10.767], [3.908, 3.908, 12.202], [5.862, 3.908, 13.638], [5.862, 5.862, 15.073], [3.908, 5.862, 16.509], [7.809, 0.02, 17.941], [1.946, 7.799, 19.273], [1.954, 1.939, 20.672], [7.8, 1.918, 22.046], [0.021, 7.81, 23.403], [1.948, 7.799, 24.764], [1.924, 1.909, 26.187], [7.798, 1.917, 27.582], [0.021, 3.887, 17.915], [1.945, 3.925, 19.324], [1.925, 5.877, 20.645], [0.003, 5.9, 22.019], [7.808, 3.916, 23.375], [1.946, 3.927, 24.818], [1.954, 5.906, 26.159], [0.003, 5.901, 27.552], [3.914, 7.809, 17.967], [5.869, 0.002, 19.3], [5.863, 1.909, 20.701], [3.925, 1.917, 22.047], [3.888, 0.02, 23.429], [5.87, 0.003, 24.79], [5.89, 1.937, 26.213], [3.927, 1.917, 27.584], [3.887, 3.918, 17.944], [5.871, 3.905, 19.356], [5.89, 5.906, 20.673], [3.905, 5.9, 22.018], [3.917, 3.885, 23.404], [5.871, 3.904, 24.847], [5.863, 5.879, 26.185], [3.905, 5.902, 27.553], [7.809, 0.02, 28.968], [1.946, 7.799, 30.3], [1.954, 1.939, 31.699], [7.8, 1.918, 33.073], [0.021, 3.887, 28.942], [1.945, 3.925, 30.351], [1.925, 5.877, 31.672], [0.003, 5.9, 33.046], [3.914, 7.809, 28.994], [5.869, 0.002, 30.328], [5.863, 1.909, 31.728], [3.925, 1.917, 33.074], [3.887, 3.918, 28.971], [5.871, 3.905, 30.384], [5.89, 5.906, 31.7], [3.905, 5.9, 33.045]]}, "superlattice_after_relaxing": {"cell_A": [[7.816, 0.0, 0.0], [0.0, 7.816, 0.0], [0.0, 0.0, 33.767]], "symbols": ["Ge", "Ge", "Ge", "Ge", "Ge", "Ge", "Ge", "Ge", "Ge", "Ge", "Ge", "Ge", "Ge", "Ge", "Ge", "Ge", "Ge", "Ge", "Ge", "Ge", "Ge", "Ge", "Ge", "Ge", "Ge", "Ge", "Ge", "Ge", "Ge", "Ge", "Ge", "Ge", "Ge", "Ge", "Ge", "Ge", "Ge", "Ge", "Ge", "Ge", "Ge", "Ge", "Ge", "Ge", "Ge", "Ge", "Ge", "Ge", "Si", "Si", "Ge", "Si", "Si", "Si", "Ge", "Si", "Ge", "Si", "Si", "Si", "Ge", "Ge", "Si", "Ge", "Si", "Si", "Si", "Si", "Si", "Ge", "Si", "Ge", "Ge", "Ge", "Si", "Ge", "Ge", "Ge", "Si", "Ge", "Si", "Si", "Ge", "Si", "Ge", "Si", "Si", "Si", "Si", "Si", "Si", "Si", "Ge", "Ge", "Si", "Ge"], "positions_A": [[0.002, -0.003, 0.694], [1.949, 0.005, 2.145], [1.948, 1.959, 3.578], [-0.001, 1.956, 5.019], [0.001, -0.001, 6.453], [1.955, -0.0, 7.893], [1.954, 1.956, 9.331], [-0.0, 1.957, 10.77], [-0.002, 0.001, 12.203], [1.955, -0.001, 13.635], [1.957, 1.941, 15.084], [0.004, 1.923, 16.522], [-0.004, 3.913, 0.673], [1.949, 3.904, 2.125], [1.954, 5.858, 3.569], [0.002, 5.861, 5.013], [0.0, 3.91, 6.455], [1.955, 3.908, 7.892], [1.955, 5.861, 9.332], [-0.001, 5.859, 10.771], [0.001, 3.907, 12.218], [1.955, 3.909, 13.661], [1.954, 5.875, 15.088], [-0.003, 5.89, 16.526], [3.906, 0.022, 0.715], [5.867, -0.002, 2.142], [5.868, 1.956, 3.573], [3.909, 1.956, 5.009], [3.907, 0.001, 6.45], [5.862, -0.001, 7.892], [5.862, 1.956, 9.33], [3.908, 1.957, 10.77], [3.91, -0.0, 12.202], [5.861, 0.002, 13.642], [5.859, 1.947, 15.093], [3.904, 1.925, 16.536], [3.912, 3.889, 0.694], [5.867, 3.912, 2.133], [5.863, 5.861, 3.577], [3.906, 5.861, 5.011], [3.908, 3.908, 6.452], [5.862, 3.909, 7.891], [5.862, 5.86, 9.331], [3.909, 5.859, 10.771], [3.907, 3.908, 12.216], [5.861, 3.906, 13.658], [5.862, 5.869, 15.084], [3.911, 5.891, 16.526], [7.813, 0.001, 17.938], [1.95, 7.794, 19.267], [1.954, 1.936, 20.668], [7.801, 1.914, 22.044], [0.021, 7.809, 23.402], [1.947, 7.799, 24.763], [1.923, 1.906, 26.189], [7.798, 1.914, 27.586], [0.02, 3.904, 17.932], [1.95, 3.928, 19.329], [1.93, 5.879, 20.648], [0.001, 5.902, 22.014], [7.808, 3.915, 23.372], [1.946, 3.926, 24.819], [1.953, 5.909, 26.16], [0.004, 5.906, 27.555], [3.911, 7.812, 17.946], [5.866, 0.004, 19.288], [5.863, 1.903, 20.701], [3.925, 1.912, 22.046], [3.888, 0.02, 23.432], [5.871, 0.004, 24.792], [5.891, 1.935, 26.218], [3.927, 1.915, 27.589], [3.888, 3.912, 17.942], [5.867, 3.9, 19.363], [5.886, 5.908, 20.669], [3.907, 5.901, 22.023], [3.918, 3.883, 23.404], [5.872, 3.903, 24.851], [5.863, 5.88, 26.188], [3.904, 5.907, 27.556], [7.809, 0.022, 28.979], [1.945, 7.802, 30.314], [1.953, 1.947, 31.71], [7.795, 1.945, 33.078], [0.023, 3.887, 28.938], [1.943, 3.926, 30.35], [1.921, 5.872, 31.677], [0.005, 5.873, 33.057], [3.914, 7.809, 29.007], [5.87, 0.002, 30.345], [5.863, 1.923, 31.73], [3.929, 1.946, 33.078], [3.884, 3.92, 28.969], [5.872, 3.908, 30.375], [5.893, 5.895, 31.709], [3.901, 5.873, 33.044]]}, "run_times": ["r²SCAN+rVV10 relaxation of a strained layer in VASP, 2 runs (4 to 32 atoms): 239 to 1,301 s each on 16 vCPUs (AMD EPYC).", "r²SCAN and HSE06 levels of a strained layer in VASP, 2 runs (4 to 32 atoms): 169 to 1,170 s each on 16 vCPUs (AMD EPYC).", "r²SCAN levels of a strained layer, without and with spin–orbit coupling, in VASP, 2 runs (4 to 32 atoms): 76 to 629 s each on 16 vCPUs (AMD EPYC).", "r²SCAN relaxation of the superlattice in VASP (96 atoms): 1,383 s on 60 vCPUs (Intel Xeon)."]}